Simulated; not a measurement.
{"formula": "La4CoPt3", "space_group": "Pmm2", "property": "a calculation that gave no result", "of": {"calculation": "small strains"}, "method": {"name": "small strains, for the crystal as relaxed in r²SCAN", "program": "The DFT code for the ground state"}, "notes": ["The remaining notes are on the crystal's structure and ground state.", "r²SCAN puts the magnetic metals Cr, Fe and Co too low in energy beside many of their compounds, so one that has been made can seem unstable, most of all where that element is among its competing phases.", "r²SCAN can give a metal moments that are too large, or that the real one lacks, and can choose the wrong order."], "structure": {"cell": {"a": 3.962, "b": 4.532, "c": 11.023}, "sites": [["La", "1a", 0, 0, 0], ["La", "1b", 0, 0.5, 0.2676], ["La", "1c", 0.5, 0, 0.5023], ["La", "1d", 0.5, 0.5, 0.7825], ["Pt", "1a", 0, 0, 0.7241], ["Pt", "1b", 0, 0.5, 0.5456], ["Pt", "1c", 0.5, 0, 0.2186], ["Co", "1d", 0.5, 0.5, 0.0489]], "relaxed_in": "r²SCAN", "starting_structure": "a guess, made by putting other elements into a known structure and scaling its cell"}, "ground_state": {"method": "r²SCAN", "program": "dft", "energy_above_hull_meV_per_atom": 75, "magnetic_order": "antiferromagnetic"}, "notes_on_the_results": {"notes": ["A strained cell's calculation didn't finish."]}, "run_times": {"this_calculation": ["r²SCAN relaxation in a fixed cell for the elastic constants, 2 runs (32 atoms, 275 k-points, spin-polarised, 5 steps): 7.4 to 13 min each on 32 vCPUs.", "r²SCAN relaxation in a fixed cell for the elastic constants, 3 runs (32 atoms, 275 k-points, spin-polarised): from 2.0 h (8 steps) to 4.7 h (9 steps) on 16 vCPUs, summing to 9.0 h.", "r²SCAN relaxation in a fixed cell for the elastic constants, unfinished (32 atoms, 275 k-points, spin-polarised): 7.2 h on 16 vCPUs (Intel Xeon).", "Together these used 270 vCPU-hours."]}}